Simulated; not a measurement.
{"material": "amorphous SiO₂/largely crystalline HfO₂ with an oxide layer of 50% Ac and 50% Ge", "family": "dipole layers between amorphous silica and largely crystalline hafnia", "design": {"dopant": "Ge", "codopant": "Ac", "share": 50}, "added_cations_1e14_per_cm2": {"Ac": 3.63, "Ge": 3.63}, "method": "Learned potentials made this structure. NEP89 quenched the two films, and PET-MAD relaxed them, and then, with every mass set to 25 u, melted the middle of the stack at 5000 K, held it at 3200 K for 4.5 ps, cooled it to 1400 K in 9 ps and then to 100 K, and relaxed it. r²SCAN at 500 eV (PAW, Γ point, dipole correction) then relaxed it for up to 12 steps, towards 0.12 eV/Å. Atoms tagged 0 stayed where the potentials put them, and those tagged 2 moved as one body. The undoped stacks' and crystalline oxides' values were calculated beforehand in the DFT code, with the same PAW files. A threshold shift is the vacuum step of a blank, which is the same stack with a layer of HfO₂, less this stack's.", "check_against_measurements": "This method missed its check: for six elements, differences between mean shifts were 0.32 V off, where 0.25 was allowed and predicting no change gives 0.44. That supports a large change's direction, and not its size. The other quantities are unchecked. No measured shift was compared for Ac. No measured shift was compared for Ge.", "limits": "There is no silicon channel, gate metal or fixed charge, and the layer was put at the interface by hand. The potentials have no explicit long-range electrostatics. PET-MAD's energies favour large dipoles more than r²SCAN's do, so it probably exaggerates differences between layers. The slab's free faces can set its gap. The melt's height is fixed by an assumed volume for each oxide, which the added thickness mostly repeats.", "note": "This is one small glass. Its step scatters from glass to glass by 0.6 to 1.2 V, depending on the layer, so only the mean of many is a prediction. A state's shares are as the DFT code divides it among the atoms, and another division would give other shares.", "zero_of_the_shifts": "The blank only adds HfO₂ to HfO₂, which should shift nothing, yet its vacuum step lies 0.26 ± 0.05 V from that of the stack with no layer, for an unknown cause. So the zero of these shifts is unsure by about that much, and those from the blank were mostly more negative than the measured ones.", "threshold_shift_of_all_cells_V": {"mean": -0.442, "standard_error": 0.082, "cells": 124, "mean_from_the_stack_with_no_layer": -0.177}, "r2SCAN": {"vacuum_step_hafnia_less_silica_eV": -2.486, "slab_gap_eV": 2.749, "highest_filled_state_shares": {"O": 0.94, "Si": 0.03, "Hf": 0.0, "Ge": 0.0, "Ac": 0.04}, "lowest_empty_state_shares": {"O": 0.6, "Si": 0.0, "Hf": 0.06, "Ge": 0.31, "Ac": 0.02}, "threshold_shift_V": 0.894, "largest_force_left_eV_per_angstrom": 0.084, "dopants": {"Ac": {"effective_coordination_number": 5.42, "oxygen_bond_angstrom": 2.509, "share_of_its_oxygens_on_Si": 0.5, "share_of_its_oxygens_on_Hf": 0.31}, "Ge": {"effective_coordination_number": 3.82, "oxygen_bond_angstrom": 1.765, "share_of_its_oxygens_on_Si": 0.08, "share_of_its_oxygens_on_Hf": 0.5}}, "Si_O_Si_bridges": 44, "oxygens_on_one_Si": 8, "O_O_bonds": 0}, "structure_from_the_learned_potentials": {"cell_angstrom": [10.5, 10.5, 29.0], "elements": "O O O Si O Si O Si O O O Si Si O Si O Si O O Si O O O Si Si O O O Si Si O Si O Si O Si O Si O Si O O Si O Si O O O O Si O O O O O O O O O O Si O Si O Si O O O O O Si O O O O O Hf O Hf Hf Hf Hf O O O O Hf O O Hf O O Hf O O Hf O O Hf O O O Hf O O O O Hf O Hf Hf O O O Hf O Hf O Hf O Hf O O Hf O O O O O O O O O O Hf Hf O Hf O Hf O O Hf O Ge Ac Ac O O Ge O Ac Ac O O O O O Ge O O Ge O O O O", "tags": "0001011001011100000101101101110001101010100110110100101011000011010100011111211122112121222222122211211121212212221112121112222121121121221221121111111111111111111111", "positions_angstrom": [[5.747, 2.725, 7.361], [1.735, 3.892, 5.392], [0.318, 4.396, 7.539], [6.211, 3.135, 8.844], [6.294, 5.914, 7.221], [3.829, 4.634, 10.331], [4.139, 6.268, 15.206], [0.259, 4.372, 5.911], [9.318, 0.576, 5.13], [7.141, 5.698, 12.151], [5.131, 6.697, 5.125], [9.485, 8.843, 11.006], [0.948, 4.98, 8.933], [0.12, 2.19, 12.174], [8.843, 1.992, 5.791], [10.344, 5.91, 5.508], [7.461, 5.685, 8.323], [9.013, 8.357, 5.77], [1.593, 8.544, 7.494], [6.523, 9.215, 10.705], [6.5, 4.325, 5.17], [5.563, 9.033, 9.443], [9.738, 10.143, 11.981], [5.953, 2.95, 5.772], [1.386, 8.096, 9.035], [6.198, 7.964, 11.679], [3.918, 0.04, 8.357], [0.089, 4.377, 10.116], [8.418, 6.45, 12.895], [4.143, 8.947, 8.696], [9.634, 3.344, 5.301], [9.035, 6.769, 5.972], [1.346, 0.962, 8.163], [5.71, 2.639, 14.196], [5.769, 2.495, 12.538], [6.416, 5.857, 5.591], [0.256, 8.785, 9.996], [2.049, 9.017, 6.012], [6.542, 1.954, 9.905], [10.226, 0.905, 8.194], [7.062, 6.454, 9.678], [4.352, 7.884, 7.464], [3.193, 3.701, 6.12], [0.868, 6.598, 8.943], [6.196, 6.451, 11.056], [0.735, 9.336, 5.154], [2.891, 8.408, 9.624], [3.262, 3.969, 11.65], [9.304, 1.963, 7.36], [6.622, 1.606, 11.485], [8.743, 6.346, 7.545], [9.842, 10.011, 7.467], [6.171, 8.754, 16.336], [4.4, 3.028, 5.207], [8.08, 9.165, 10.241], [3.531, 5.275, 6.601], [4.962, 3.879, 9.486], [2.568, 4.817, 9.288], [7.236, 1.981, 5.455], [2.794, 10.474, 6.119], [9.833, 9.723, 5.867], [7.792, 6.409, 5.017], [9.672, 1.201, 11.382], [8.188, 1.734, 11.919], [3.943, 6.858, 6.227], [9.791, 1.073, 9.763], [7.516, 4.09, 8.64], [0.636, 4.71, 18.504], [2.828, 7.73, 5.414], [3.059, 2.506, 7.242], [2.815, 0.906, 7.472], [6.23, 0.027, 11.621], [2.261, 0.116, 19.902], [0.107, 2.149, 18.081], [6.446, 4.0, 14.711], [1.226, 3.316, 14.391], [0.548, 5.516, 23.553], [2.411, 5.4, 20.129], [9.165, 3.89, 18.355], [0.523, 1.254, 19.936], [2.3, 8.181, 22.448], [7.547, 5.517, 23.553], [9.692, 0.933, 15.607], [9.421, 0.012, 19.952], [7.549, 6.769, 21.969], [4.098, 10.314, 18.189], [9.298, 8.18, 22.451], [5.806, 2.566, 20.388], [7.546, 4.045, 22.165], [5.795, 2.929, 22.455], [0.547, 9.296, 22.165], [9.296, 4.369, 23.98], [7.549, 0.265, 23.559], [7.546, 1.518, 21.977], [9.312, 7.861, 20.296], [0.548, 0.264, 23.559], [5.802, 9.618, 23.98], [2.298, 4.367, 23.982], [2.524, 3.995, 18.685], [9.185, 5.306, 19.932], [7.55, 9.298, 22.162], [5.844, 7.906, 20.257], [7.504, 6.479, 19.884], [4.14, 2.627, 18.421], [5.793, 1.561, 23.931], [7.588, 7.764, 18.326], [2.296, 6.809, 23.92], [0.498, 6.267, 19.914], [5.798, 6.812, 23.923], [4.046, 5.517, 23.551], [5.804, 3.861, 18.863], [4.044, 4.044, 22.163], [9.296, 9.616, 23.983], [9.299, 1.559, 23.931], [2.558, 9.086, 18.497], [5.812, 5.314, 20.294], [5.89, 9.132, 18.352], [2.295, 1.557, 23.934], [9.227, 8.998, 18.564], [5.795, 4.371, 23.977], [4.104, 1.169, 19.817], [4.222, 5.164, 18.331], [2.198, 2.65, 20.216], [2.296, 2.926, 22.458], [0.547, 6.768, 21.968], [4.048, 6.769, 21.967], [2.3, 9.615, 23.978], [2.163, 7.74, 16.746], [9.3, 6.81, 23.925], [0.112, 7.346, 18.21], [2.259, 7.909, 20.132], [0.547, 1.517, 21.976], [2.111, 1.453, 16.312], [4.215, 7.828, 18.319], [9.296, 2.929, 22.457], [4.159, 6.558, 19.886], [4.045, 1.518, 21.976], [5.8, 8.181, 22.449], [7.464, 2.616, 18.408], [4.05, 0.264, 23.558], [4.052, 9.297, 22.164], [9.346, 2.585, 20.292], [7.631, 1.191, 19.819], [0.548, 4.044, 22.166], [2.555, 2.883, 15.352], [7.719, 9.764, 14.943], [1.054, 4.382, 12.189], [4.673, 5.986, 10.818], [6.69, 1.429, 14.711], [0.378, 7.445, 16.449], [9.552, 8.512, 16.224], [8.94, 3.119, 14.464], [6.473, 6.183, 15.886], [0.664, 10.047, 17.821], [7.817, 7.273, 14.176], [4.147, 2.594, 14.712], [5.879, 0.107, 19.903], [7.707, 10.308, 18.122], [2.644, 6.071, 15.924], [7.248, 5.162, 18.178], [9.089, 4.248, 16.455], [0.459, 1.009, 16.758], [9.395, 5.246, 13.315], [9.27, 7.509, 11.928], [2.599, 4.317, 16.517], [0.922, 6.164, 15.346]]}, "structure_after_r2SCAN": {"cell_angstrom": [10.5, 10.5, 29.0], "elements": "O O O Si O Si O Si O O O Si Si O Si O Si O O Si O O O Si Si O O O Si Si O Si O Si O Si O Si O Si O O Si O Si O O O O Si O O O O O O O O O O Si O Si O Si O O O O O Si O O O O O Hf O Hf Hf Hf Hf O O O O Hf O O Hf O O Hf O O Hf O O Hf O O O Hf O O O O Hf O Hf Hf O O O Hf O Hf O Hf O Hf O O Hf O O O O O O O O O O Hf Hf O Hf O Hf O O Hf O Ge Ac Ac O O Ge O Ac Ac O O O O O Ge O O Ge O O O O", "tags": "0001011001011100000101101101110001101010100110110100101011000011010100011111211122112121222222122211211121212212221112121112222121121121221221121111111111111111111111", "positions_angstrom": [[5.747, 2.725, 7.361], [1.735, 3.892, 5.392], [0.318, 4.396, 7.539], [6.238, 3.112, 8.837], [6.294, 5.914, 7.221], [3.888, 4.573, 10.374], [4.478, 5.789, 14.939], [0.259, 4.372, 5.911], [9.318, 0.576, 5.13], [7.172, 5.565, 12.073], [5.131, 6.697, 5.125], [9.506, 8.665, 10.96], [0.947, 4.925, 8.956], [0.24, 1.943, 12.158], [8.843, 1.992, 5.791], [10.344, 5.91, 5.508], [7.461, 5.685, 8.323], [9.013, 8.357, 5.77], [1.593, 8.544, 7.494], [6.576, 9.11, 10.652], [6.5, 4.325, 5.17], [5.59, 9.0, 9.408], [9.708, 9.965, 11.958], [5.953, 2.95, 5.772], [1.438, 8.046, 9.019], [6.226, 7.899, 11.667], [3.918, 0.04, 8.357], [0.034, 4.376, 10.122], [8.527, 6.186, 12.793], [4.16, 8.947, 8.69], [9.634, 3.344, 5.301], [9.035, 6.769, 5.972], [1.346, 0.962, 8.163], [6.032, 2.294, 14.144], [5.909, 2.348, 12.498], [6.416, 5.857, 5.591], [0.297, 8.686, 9.988], [2.049, 9.017, 6.012], [6.602, 1.896, 9.838], [10.226, 0.905, 8.194], [7.07, 6.457, 9.664], [4.352, 7.884, 7.464], [3.193, 3.701, 6.12], [0.985, 6.538, 8.881], [6.22, 6.388, 11.048], [0.735, 9.336, 5.154], [2.922, 8.396, 9.624], [3.458, 3.904, 11.739], [9.304, 1.963, 7.36], [6.733, 1.506, 11.401], [8.743, 6.346, 7.545], [9.842, 10.011, 7.467], [6.499, 8.294, 16.278], [4.4, 3.028, 5.207], [8.123, 8.995, 10.172], [3.531, 5.275, 6.601], [4.986, 3.826, 9.489], [2.542, 4.685, 9.426], [7.236, 1.981, 5.455], [2.794, 10.474, 6.119], [9.833, 9.723, 5.867], [7.792, 6.409, 5.017], [9.736, 1.027, 11.356], [8.294, 1.662, 11.826], [3.943, 6.858, 6.227], [9.813, 0.965, 9.75], [7.516, 4.09, 8.64], [1.106, 4.04, 18.443], [2.828, 7.73, 5.414], [3.059, 2.506, 7.242], [2.815, 0.906, 7.472], [6.341, -0.059, 11.531], [2.717, -0.538, 19.791], [0.476, 1.517, 17.98], [6.791, 3.603, 14.739], [1.574, 2.872, 14.239], [1.024, 4.833, 23.407], [2.912, 4.758, 19.965], [9.627, 3.296, 18.212], [0.985, 0.604, 19.779], [2.775, 7.498, 22.302], [8.023, 4.834, 23.407], [10.107, 0.398, 15.473], [9.897, -0.642, 19.81], [8.024, 6.086, 21.824], [4.531, 9.704, 18.075], [9.773, 7.497, 22.305], [6.278, 1.944, 20.242], [8.022, 3.362, 22.019], [6.27, 2.246, 22.309], [1.022, 8.612, 22.02], [9.772, 3.686, 23.834], [8.025, -0.418, 23.413], [8.021, 0.836, 21.832], [9.78, 7.215, 20.151], [1.023, -0.419, 23.414], [6.278, 8.934, 23.835], [2.773, 3.684, 23.837], [3.013, 3.38, 18.513], [9.653, 4.673, 19.834], [8.026, 8.615, 22.016], [6.305, 7.258, 20.145], [7.978, 5.838, 19.73], [4.614, 2.001, 18.267], [6.268, 0.878, 23.786], [8.006, 7.155, 18.191], [2.772, 6.126, 23.775], [0.965, 5.618, 19.758], [6.273, 6.129, 23.777], [4.522, 4.834, 23.405], [6.292, 3.229, 18.707], [4.52, 3.361, 22.017], [9.771, 8.933, 23.838], [9.775, 0.876, 23.786], [3.008, 8.459, 18.361], [6.286, 4.667, 20.158], [6.328, 8.55, 18.252], [2.771, 0.874, 23.788], [9.663, 8.359, 18.399], [6.271, 3.688, 23.831], [4.544, 0.555, 19.663], [4.733, 4.534, 18.167], [2.686, 1.998, 20.058], [2.771, 2.244, 22.312], [1.023, 6.085, 21.822], [4.524, 6.086, 21.822], [2.776, 8.932, 23.832], [2.547, 7.161, 16.624], [9.776, 6.127, 23.779], [0.51, 6.666, 18.042], [2.709, 7.258, 19.989], [1.023, 0.834, 21.83], [2.487, 1.024, 16.219], [4.672, 7.203, 18.182], [9.771, 2.246, 22.311], [4.638, 5.908, 19.728], [4.52, 0.835, 21.83], [6.276, 7.498, 22.303], [7.948, 1.981, 18.257], [4.525, -0.419, 23.413], [4.528, 8.614, 22.019], [9.806, 1.921, 20.194], [8.117, 0.564, 19.664], [1.023, 3.361, 22.02], [2.883, 2.427, 15.195], [8.068, 9.389, 14.9], [1.191, 4.199, 12.136], [4.693, 5.971, 10.772], [7.048, 1.066, 14.513], [0.758, 6.884, 16.282], [9.95, 7.988, 16.169], [9.272, 2.669, 14.329], [6.743, 5.799, 15.824], [1.146, 9.48, 17.679], [8.017, 7.0, 14.112], [4.519, 2.122, 14.743], [6.339, -0.491, 19.779], [8.167, 9.705, 17.995], [3.009, 5.576, 15.686], [7.741, 4.536, 18.071], [9.675, 3.729, 16.368], [0.871, 0.446, 16.617], [9.457, 4.945, 13.206], [9.344, 7.297, 11.841], [2.95, 3.873, 16.38], [1.312, 5.734, 15.048]]}, "run_times": ["melt and quench of 2 cells with the learned potential PET-MAD, 64 runs (166 atoms): 2,563 to 6,130 s each on 4 vCPUs (AMD EPYC, Intel Xeon).", "r²SCAN relaxation, 128 runs (166 atoms): 280 to 3,673 s each on 16 vCPUs (AMD EPYC, Intel Xeon).", "HSE06 single point, 4 runs (166 atoms): 729 to 1,142 s each on 16 vCPUs (AMD EPYC)."]}